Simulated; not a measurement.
{"formula": "KO2", "space_group": "I4/mmm", "property": "relaxed structure and ground state", "method": {"name": "vdW-DF-cx", "program": "VASP 6.6.1", "in_general": "The crystal is relaxed with density functional theory in VASP, a plane-wave PAW code, using vdW-DF-cx, a nonlocal van der Waals functional, with spin. DFT starts from a learned potential's guess (PET-MAD or PET-OMat) where that lies near the starting structure, and from the starting structure too where the guess goes far. A few collinear magnetic orders are tried wherever a moment survives, and the relaxation keeps the starting symmetry unless such an order lowers it. All this is at 0 K, for perfectly ordered crystals, without zero-point energy, spin–orbit coupling or a Hubbard U. VASP gives the energies, forces and stresses, and our own optimiser moves the atoms and the cell, with the stress corrected for the finite cutoff.", "caveats": ["The ground state's runs didn't search the filling of the open d or f shell, so a state of lower energy, perhaps with a gap, may have been missed."]}, "values": {"volume_Å3_per_atom": 16.76, "density_g_per_cm3": 2.35, "formation_energy_eV_per_atom": -0.967, "band_gap_eV": 0.0, "magnetic_order": "ferromagnetic", "net_spin_moment_μB_per_formula_unit": 1.0, "largest_atomic_spin_moment_μB": 0.33}, "structure": {"cell": {"a": 3.879, "c": 6.685}, "sites": [["K", "2a", 0, 0, 0], ["O", "4e", 0, 0, 0.3993]], "relaxed_in": "vdW-DF-cx", "starting_structure": "a measured one from the Crystallography Open Database", "before_relaxation": {"space_group": "I4/mmm", "cell": {"a": 4.033, "c": 6.699}, "sites": [["K", "2a", 0, 0, 0], ["O", "4e", 0, 0, 0.4045]]}}, "measured": ["Measured at an unlisted temperature: a = 4.033 Å and c = 6.699 Å (Abrahams and Kalnajs, Acta Crystallographica 8, 503, 1955; COD 2310803). The relaxed volume is 7.7% smaller. In the measured cell, the relaxed fractional coordinates put every atom within 0.04 Å of its measured place."], "notes_on_the_results": {"notes": ["Relaxed KO₂: space group I4/mmm, 3 atoms in the primitive cell, 16.76 Å³ per atom, 2.35 g/cm³", "Neighbours: K has 10 O (2 at 2.67 and 8 at 2.82 Å). O has 1 O at 1.35 Å and 5 K (1 at 2.67 and 4 at 2.82 Å). The shortest K–K distance is 3.88 Å.", "Formation energy: −0.967 eV per atom, from bcc K (space group Im-3m) and O₂ molecules.", "Magnetism: ferromagnetic, with a net moment of 1.00 μB per formula unit (μ₀M = 0.232 T). The moments within atomic spheres, whose radii are about 0.4 of each atom's shortest bond and so grow with it, are O 0.33 μB.", "This is the lowest state found from six collinear starts. On the structure relaxed from parallel spins, rougher runs with fewer k-points give the states these energies in meV per O, by the share of O–O pairs that are opposed: parallel, 0; 1/4 at 3.39 Å and half at 3.88 Å, +12.7; half at 3.39 Å and half at 3.88 Å, +21; half at 3.39 Å and all at 3.88 Å, +40. With each relaxed and with the full k-points, the best other state of short period lies 15.2 meV per O higher. An order that turns over less often, as with two layers up and two down, or unevenly, as with one spin in four, lies closer to parallel spins, at +12.3 meV per O with the full k-points, but isn't counted as the best other state. The list leaves out further states, from +48 up.", "Band gap (vdW-DF-cx): none, so it is a metal. The density of states at the Fermi level, averaged over about 0.1 eV, is 0.78 per eV per atom. Its spin polarisation is 100%, in favour of the minority spin. It is a half-metal: the majority spin has a gap of 5.09 eV, with the Fermi level 0.71 eV above the gap's lower edge. But its O₂ or O₃ groups have unpaired electrons, which vdW-DF-cx spreads into a band. The superoxides of K, Rb and Cs are really insulators (Kováčik et al., 2012, arXiv:1206.1423), and this crystal may well be one too."]}, "run_times": {"this_calculation": ["VASP, vdW-DF-cx single point, 10 runs: from 11 s (3 atoms, 245 k-points, light settings) to 6.8 min (12 atoms, 576 k-points, spin-polarised) on 16 vCPUs, summing to 17 min.", "The learned potential PET-OMat, finite-difference Hessian to precondition DFT's relaxation, 4 runs: from 7 s (3 atoms) to 7 s (12 atoms) on 4 vCPUs (Intel Xeon), summing to 28 s.", "VASP, vdW-DF-cx relaxation, 4 runs (spin-polarised): from 1.8 min (3 atoms, 432 k-points, 4 steps) to 8.3 min (12 atoms, 96 k-points, 4 steps) on 16 vCPUs (AMD EPYC), summing to 19 min.", "VASP, vdW-DF-cx single point with band energies (3 atoms, 2,304 k-points, bands at 222 k-points, spin-polarised): 94 s on 16 vCPUs (AMD EPYC).", "Together these used 9.9 vCPU-hours."]}}